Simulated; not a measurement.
{"formula": "C12H12CrO6", "space_group": "R3c", "property": "orbital make-up of the electronic states", "method": {"name": "r²SCAN+rVV10, with Löwdin's projections of the states", "program": "our DFT code", "known_error": "In our tests on 61 crystals, our DFT code and VASP agreed within 0.05 eV on a centre and 1 point on a share nine times in ten, but another choice of orbitals often changes a share by 10 to 60% of itself, and typically moves a centre by 0.1 eV, or by 0.3 for an early metal's d and 0.7 for a metal's p."}, "notes": ["Our DFT code projects the states on free atoms' orbitals, made orthogonal by Löwdin's method, and our own script averages over energy, so counts and shares are approximate.", "A shell's centre is the mean energy of the middle 80% of its filled states, over all its element's atoms, and its marks are the means around their 10% and 90% points. Its count includes its share of the bonds, so a formally empty shell has one too.", "What a shell has below the lowest energy that is counted, as in the 2s bands of N, O and F, is left out, so its count can be short.", "Energies are from the valence-band top, and states are counted down to −12 eV. A shell may have gaps between its marks, so its centre is a mean and needn't be a level. Weight in a distant band can pull a mark far out, and the centre too.", "The shares of the highest filled and the lowest empty state are means over any states that are degenerate with them. Those within 0.3 eV can differ, since a flatter band nearby can outweigh that state.", "The rest of the states lies in shells that aren't named, such as most elements' outer s, or in no orbital, as between the atoms. Most metals' empty p shells aren't projected on, so their neighbours' counts and shares take in part of that weight.", "The remaining notes are on the crystal's structure and ground state.", "In a crystal of molecules, the gap in r²SCAN+rVV10 was typically 35 to 45% narrower than by G₀W₀ in our tests."], "values": {"filled_shells": {"Cr 3d": {"electrons_per_atom": 5.3, "centre_eV": -1.25, "lower_mark_eV": -5.7, "upper_mark_eV": 0.0}, "H 1s": {"electrons_per_atom": 0.6, "centre_eV": -6.1, "lower_mark_eV": -9.7, "upper_mark_eV": -3.4}, "C 2p": {"electrons_per_atom": 2.6, "centre_eV": -5.95, "lower_mark_eV": -9.3, "upper_mark_eV": -2.5}, "O 2p": {"electrons_per_atom": 4.3, "centre_eV": -5.64, "lower_mark_eV": -8.7, "upper_mark_eV": -1.9}}, "shares_within_0.3_eV_of_the_valence_band_top_percent": {"Cr 3d": 60, "O 2p": 21, "C 2p": 17, "the rest": 2}, "shares_within_0.3_eV_of_the_conduction_band_bottom_percent": {"C 2p": 64, "Cr 3d": 13, "O 2p": 13, "H 1s": 1, "the rest": 9}, "shares_of_the_highest_filled_state_percent": {"Cr 3d": 59, "O 2p": 22, "C 2p": 17, "the rest": 1}, "shares_of_the_lowest_empty_state_percent": {"C 2p": 48, "Cr 3d": 24, "O 2p": 12, "H 1s": 3, "the rest": 13}}, "structure": {"cell": {"a": 12.534, "c": 13.065}, "sites": [["Cr", "6a", 0, 0, 0.0029], ["H", "18b", 0.0159, 0.389, 0.096], ["H", "18b", 0.0311, 0.3044, 0.2926], ["H", "18b", 0.1675, 0.4208, 0.3524], ["H", "18b", 0.2081, 0.4371, 0.0391], ["C", "18b", 0.006, 0.4306, 0.0259], ["C", "18b", 0.0475, 0.136, 0.0808], ["C", "18b", 0.0579, 0.1293, 0.8659], ["C", "18b", 0.1302, 0.0577, 0.369], ["O", "18b", 0.0792, 0.2255, 0.1285], ["O", "18b", 0.082, 0.5198, 0.5293]], "relaxed_in": "r²SCAN+rVV10", "starting_structure": "a measured one from the Crystallography Open Database"}, "ground_state": {"method": "r²SCAN+rVV10", "program": "our DFT code", "energy_above_hull_meV_per_atom": 336, "magnetic_order": "none"}, "run_times": {"this_property": ["Our DFT code, r²SCAN+rVV10 single point with density of states (62 atoms, 3×3×3 k-mesh, 7×7×7 k-mesh for the density of states): 2.8 min on 16 vCPUs (Intel Xeon)."]}}